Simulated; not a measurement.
{"formula": "SrAg2Al2", "space_group": "I4/mmm", "property": "optical response and colour of a metal", "method": {"name": "r²SCAN", "program": "dft", "known_error": "In our tests on 21 metals, its reflectance near 633 nm missed the measured one by 4 percentage points in the median, but by 19 to 28 in copper, TiN and AuAl₂, and in an earlier test by 38 in VN."}, "notes": ["The spectrum is that of independent particles, without local fields or spin–orbit coupling. The free electrons' damping isn't calculated, but taken as 0.1 eV. The transitions between bands are smeared by 0.1 eV, and their lifetimes, which would smooth peaks and dips, are left out.", "A reflectance is a flat surface's at normal incidence, and the colour is that of its mirror reflection in daylight. They and ε are means over polarisations. The film is free-standing and has that mean ε, and the sunlight is AM1.5G. The sphere is far smaller than the wavelength, and a value for a range is a mean over photon energy.", "r²SCAN puts the filled d bands of Ag too high, so any transitions from them begin too low, in a true metal by some tenths of an eV.", "The lowest plasmon is taken as the first energy at which ε₁ rises through zero with an ε₂ under 2, or under 5 if that zero is sharp. The strongest peak of energy loss can lie far higher. Over 8 eV ε₁ often grazes zero, so the plasmon can be many eV wide, and another zero could have counted. Its energy hasn't been tested against measurement."], "structure": {"cell": {"a": 4.366, "c": 11.599}, "sites": [["Sr", "2a", 0, 0, 0], ["Ag", "4e", 0, 0, 0.3772], ["Al", "4d", 0, 0.5, 0.25]], "relaxed_in": "r²SCAN", "starting_structure": "a calculated one from the Open Quantum Materials Database"}, "values": {"unscreened_plasma_energy_of_free_electrons_eV": 6.14, "least_unscreened_plasma_energy_over_polarisations_eV": 4.87, "polarisation_of_plasmon_and_onset": "across c", "lowest_plasmon_eV": 8.88, "interband_onset_eV": null, "reflectance_percent": {"450 nm": 60, "550 nm": 72, "633 nm": 73, "650 nm": 73}, "permittivity_at_633_nm": {"ε1": -15, "ε2": 15}, "interband_ε2": {"0.5 eV": 36, "0.75 eV": 23, "1 eV": 21, "1.25 eV": 21, "1.5 eV": 23, "2 eV": 14, "3 eV": 6.4, "5 eV": 3.8}, "plasmonic_quality_−ε1/ε2_at_633_nm": 0.99, "colour_CIELAB": {"L*": 88, "a*": -3, "b*": 10, "C*": 10}, "sunlight_absorbed_by_an_opaque_piece_percent": 29, "daylight_through_a_10_nm_film_percent": 33, "width_of_hyperbolic_range_eV": 0.0, "absorption_of_a_small_sphere_in_water_um2_per_um3": {"400 to 700 nm": 26, "700 to 1350 nm": 4.4}, "mean_interband_ε2_from_800_to_2500_nm": 23}, "ground_state": {"method": "r²SCAN", "program": "dft", "energy_above_hull_meV_per_atom": 49, "magnetic_order": "none"}, "notes_on_the_results": {"notes": ["The free electrons' plasma energy is 6.14 eV (6.7 across c and 4.9 along c). The plasmon is given for light polarised across c, where the crystal conducts best. With the transitions between bands, the lowest plasmon lies at 8.88 eV, where that polarisation's ε₁ rises through zero and ε₂, with the free electrons' part, is 1.3.", "Up to 8 eV, the mean ε₂ of the transitions between bands has a local peak of 7.1 at 3.4 eV. For light polarised across c, the ε₂ of the transitions between bands is already over 1 at 0.3 eV, the lowest energy that is looked at, so no onset is given. A clear window, in which it stays under 1 just above the plasmon, is looked for only where the plasmon lies under 5 eV.", "The absorption of a small sphere of it in water has no strong, clear peak between 0.5 and 5 eV, but rises to 116 μm² per μm³ by 5 eV. The sphere's plasmon needs ε₁ near −3.5 and a small ε₂.", "From 0.98 eV to 1.35 eV, ε₁ is negative for one polarisation and positive for another, and that is the widest of several such stretches. But to count as hyperbolic it has to be larger in size than ε₂ in both, and no such range is 0.05 eV wide. Within that stretch it comes nearest at 1.12 eV, where ε is −35 + 21i across c and 9.5 + 28i along c."]}, "run_times": {"this_property": ["r²SCAN single point with independent-particle optics (5 atoms, 576 k-points, 66 bands, k·p interpolation between the k-points): 53 s on 4 vCPUs (Intel Xeon)."]}}